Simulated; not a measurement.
{"formula": "C12H6F2N2O4Zn", "space_group": "Fdd2", "property": "relaxed structure and formation energy", "method": {"name": "r²SCAN+rVV10", "program": "dft", "known_error": "On molecular and organic crystals with hydrogen in our tests, none with a Hubbard U, it put 14 formation energies 0.1 eV per atom below their measured enthalpies, and made volumes 5% too small, on average. Its competing phases and elements may have used one too. Put on one zero, their energies agreed within 0.13 meV per atom in nine of ten, but about one magnetic run in fifty ended in another state."}, "notes": ["The hull is built from a list of measured and predicted phases of these elements, in the same method. Most of those were relaxed by a learned potential and then loosely by DFT, which in a few left the potential's cell as it was.", "The formation energy leaves out zero-point energy, which matters with so much hydrogen.", "An organic compound can lie far above the hull and still keep, since its bonds change only over high barriers.", "The groups are judged by their atoms' distances, and leave out bonds to metals.", "A label such as C1 counts that element's sites, in the structure's order.", "The formation energy is relative to hcp Zn, graphite, O₂ molecules, N₂ molecules, H₂ molecules and F₂ molecules.", "Our list of phases has no other structure of this formula, so none was compared.", "The gap in r²SCAN+rVV10 is typically 20 to 30% too narrow, by our tests."], "structure": {"cell": {"a": 12.309, "b": 19.876, "c": 9.353}, "sites": [["Zn", "8a", 0, 0, 0.0008], ["C", "16b", 0, 0.1771, 0.5308], ["C", "16b", 0.0215, 0.1091, 0.5507], ["C", "16b", 0.0688, 0.2152, 0.4452], ["C", "16b", 0.0711, 0.3736, 0.6486], ["C", "16b", 0.0945, 0.2899, 0.1017], ["C", "16b", 0.1108, 0.0834, 0.4799], ["O", "16b", 0.1072, 0.0728, 0.9497], ["O", "16b", 0.1223, 0.2319, 0.0653], ["N", "16b", 0.0931, 0.4393, 0.6329], ["H", "16b", -0.0009, 0.3535, 0.5967], ["H", "16b", 0.0297, 0.4219, 0.1188], ["H", "16b", 0.0522, 0.268, 0.4263], ["F", "16b", 0.1162, 0.2676, 0.7408]], "relaxed_in": "r²SCAN+rVV10", "before_relaxation": {"source": "a measured one from the Crystallography Open Database", "space_group": "Fdd2", "cell": {"a": 12.266, "b": 20.425, "c": 9.612}, "sites": [["Zn", "8a", 0, 0, 0], ["C", "16b", 0.0015, 0.1793, 0.5314], ["C", "16b", 0.0213, 0.1131, 0.5483], ["C", "16b", 0.0696, 0.216, 0.4471], ["C", "16b", 0.0727, 0.3761, 0.6483], ["C", "16b", 0.0934, 0.2876, 0.1017], ["C", "16b", 0.1099, 0.0876, 0.4774], ["O", "16b", 0.109, 0.0696, 0.947], ["O", "16b", 0.1189, 0.2314, 0.0688], ["N", "16b", 0.0926, 0.4405, 0.6333], ["H", "16b", 0.0126, 0.3575, 0.6045], ["H", "16b", 0.0226, 0.413, 0.1044], ["H", "16b", 0.0539, 0.2601, 0.4341], ["F", "16b", 0.1187, 0.2732, 0.7377]]}}, "values": {"formation_energy_eV_per_atom": -0.477, "energy_above_hull_meV_per_atom": 281, "cohesive_energy_eV_per_atom": 5.33, "band_gap_eV": 3.23, "gap_is_direct": true, "least_direct_gap_eV": 3.23, "density_g_per_cm3": 2.01, "volume_Å3_per_atom": 10.59, "magnetic_order": "none", "covalent_groups_of_non_metals_per_formula_unit": {"C6H3FNO2": 2}, "dimensions_of_bonding": 2, "is_polar": true, "nearest_neighbours_Å": {"C–H": 1.08, "C–O": 1.25, "C–N": 1.33, "C–F": 1.34, "C–C": 1.38, "Zn–O": 2.02}, "neighbours": {"Zn": "4 O (2 at 2.02 and 2 at 2.37 Å) and 2 N at 2.07 Å", "C1": "3 C (2 at 1.39 and 1 at 1.49 Å)", "C2": "1 H at 1.09 Å and 2 C at 1.38 and 1.39 Å (C–C–C 117°)", "C3 and C4": "1 H at 1.08 to 1.09 Å, 1 N at 1.33 to 1.34 Å and 1 C at 1.39 Å (N–C–C 120 to 122°)", "C5": "2 O at 1.25 and 1.27 Å (123° apart) and 1 C at 1.49 Å", "C6": "1 F at 1.34 Å and 2 C at 1.38 and 1.39 Å", "O1": "1 C at 1.27 Å and 1 Zn at 2.02 Å (C–O–Zn 96°)", "O2": "1 C at 1.25 Å and 1 Zn at 2.37 Å (C–O–Zn 81°)", "N": "2 C at 1.33 and 1.34 Å (119° apart) and 1 Zn at 2.07 Å", "H1, H2 and H3": "1 C at 1.08 to 1.09 Å", "F": "1 C at 1.34 Å"}, "shortest_distances_of_other_pairs_Å": {"Zn–C": 2.5}, "lowest_mixture_of_other_formulas": [{"formula": "C", "share_of_atoms": 0.37}, {"formula": "(NH4)2ZnF4", "space_group": "P2_1/c", "share_of_atoms": 0.278, "formation_energy_eV_per_atom": -1.304, "structure_is_by_analogy": true}, {"formula": "C3H3O3N3", "space_group": "C2/c", "share_of_atoms": 0.111, "formation_energy_eV_per_atom": -0.711, "structure_is_from": "the Materials Project"}, {"formula": "ZnCO3", "space_group": "R-3c", "share_of_atoms": 0.093, "formation_energy_eV_per_atom": -1.623, "structure_is_from": "the Materials Project"}, {"formula": "NH4HCO3", "space_group": "Pccn", "share_of_atoms": 0.093, "formation_energy_eV_per_atom": -0.965, "structure_is_from": "the Materials Project"}, {"formula": "CO2", "space_group": "Pa-3", "share_of_atoms": 0.056, "formation_energy_eV_per_atom": -1.384, "structure_is_from": "the Materials Project"}], "energy_above_that_mixture_meV_per_atom": 281}, "measured": ["Measured at an unlisted temperature: a = 12.266 Å, b = 20.425 Å and c = 9.612 Å (Li et al., Dalton transactions, 2015; COD 7034975). The relaxed volume is 5.0% smaller. In the measured cell, the relaxed fractional coordinates put every atom but H within 0.13 Å of its measured place, and every H within 0.25 Å. A measured place of H is often rough, above all where it was found with X-rays, which hardly see H and put it too near the atom that it is bonded to."], "notes_on_the_results": {"notes": ["DFT reaches this structure both by itself and after a learned potential has taken the relaxation's first steps. No distortion of lower symmetry was looked for, except any that an order of spins or orbitals brings, so the crystal may be unstable against one.", "The strongest bonds, judged by their lengths, form layers, and the shortest contact between those is O–H at 2.28 Å. Between atoms other than H it is C–F at 2.99 Å.", "No moments survive from a start with parallel spins.", "The band gap is direct, at Γ. The conduction bands are as low at a point near k = (0.4, 0, 0), to within 0.01 eV. Here k is in the reciprocal axes of the conventional cell."]}, "run_times": {"relaxation_and_ground_state": ["The learned potential PET-MAD, first guess at the structure, which DFT may not use (54 atoms): 31 s on 4 vCPUs (AMD EPYC).", "r²SCAN+rVV10 single point, 2 runs (54 atoms, 16 k-points, spin-polarised): 19 s each on 16 vCPUs (AMD EPYC).", "r²SCAN+rVV10 relaxation, 4 runs (54 atoms): from 24 s (12 k-points, 7 steps) to 58 s (16 k-points, 12 steps) on 16 vCPUs (AMD EPYC), summing to 2.2 min.", "r²SCAN+rVV10 single point with band energies, 2 runs (54 atoms, 16 k-points): 18 s (bands at 11 k-points) and 31 s (bands at 53 k-points) on 16 vCPUs (AMD EPYC).", "Together these used 60 vCPU-minutes."]}}